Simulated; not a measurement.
{"formula": "Sc4MgIn3", "space_group": "Pmma", "property": "electric field gradients and quadrupole couplings", "method": {"name": "r²SCAN", "program": "dft", "known_error": "In our tests on 74 crystals, none a known magnet or with a U, 83 quadrupole couplings lay typically 10% from the measured ones, but small ones can be far off, and in four salts with nearly degenerate d orbitals Fe's Mössbauer splittings were mostly 1.6 to 3 times too large."}, "notes": ["The gradients are for atoms at rest. Vzz is the tensor's principal value of largest size. A coupling is the size of eQVzz/h, for the isotope's tabulated quadrupole moment Q (Stone, IAEA, INDC(NDS)-0833, 2021). A site's number counts its element's sites in the structure's order.", "Spin–orbit coupling is left out, which can move the gradients at and beside In. In our tests it moved some heavy elements' by next to nothing, and Bi's in Bi₂Se₃ by over half.", "The gradients are those of the magnetic state, whose order, uneven filling of the orbitals or slight distortion can give a site a gradient or an asymmetry that the structure's symmetry forbids. Where it makes a site's atoms differ, the largest is given. An NQR line leaves out the hyperfine field of that order, which would split it."], "caution": "Some of these results are doubtful; see the notes after them.", "values": {"sites": {"Sc1": {"Vzz_1e21_V_per_m2": 1.1, "asymmetry": 0.55, "isotope": "45Sc", "quadrupole_coupling_size_MHz": 5.84, "highest_NQR_line_MHz": 1.21}, "Sc2": {"Vzz_1e21_V_per_m2": -0.98, "asymmetry": 0.6, "isotope": "45Sc", "quadrupole_coupling_size_MHz": 5.22, "highest_NQR_line_MHz": 1.08}, "Mg": {"Vzz_1e21_V_per_m2": -1.2, "asymmetry": 0.01, "isotope": "25Mg", "quadrupole_coupling_size_MHz": 5.79, "highest_NQR_line_MHz": 1.74}, "In1": {"Vzz_1e21_V_per_m2": 12.3, "asymmetry": 0.55, "Vzz_axis": "towards a neighbouring In", "isotope": "115In", "quadrupole_coupling_size_MHz": 229, "highest_NQR_line_MHz": 37.2}, "In2": {"Vzz_1e21_V_per_m2": 8.6, "asymmetry": 0.03, "Vzz_axis": "along b (towards a neighbouring In)", "isotope": "115In", "quadrupole_coupling_size_MHz": 160, "highest_NQR_line_MHz": 26.7}, "In3": {"Vzz_1e21_V_per_m2": 6.1, "asymmetry": 0.89, "Vzz_axis": "along b (towards a neighbouring In)", "isotope": "115In", "quadrupole_coupling_size_MHz": 114, "highest_NQR_line_MHz": 17.7}}}, "structure": {"cell": {"a": 10.328, "b": 6.468, "c": 5.355}, "sites": [["Sc", "4g", 0, 0.2512, 0], ["Sc", "4k", 0.25, 0.2521, 0.3773], ["Mg", "2c", 0, 0, 0.5], ["In", "2d", 0, 0.5, 0.5], ["In", "2e", 0.25, 0, 0.8689], ["In", "2f", 0.25, 0.5, 0.8742]], "relaxed_in": "r²SCAN", "starting_structure": "a calculated one from the Alexandria database"}, "ground_state": {"method": "r²SCAN", "program": "dft", "energy_above_hull_meV_per_atom": 25, "magnetic_order": "antiferromagnetic"}, "notes_on_the_results": {"notes": ["By Löwdin's projections, In1's p orbital along the axis of Vzz holds 0.75 electrons, and the two across it 1.06 each on average; In2's p orbital along the axis of Vzz holds 0.77 electrons, and the two across it 1.06 each on average; In3's p orbital along the axis of Vzz holds 0.78 electrons, and the two across it 0.91 each on average. These counts move charge from anions to cations, so they compare only between sites with like neighbours, and to about 0.03 electron. In our tests such counts followed large changes of a gradient, but not always those of about 10%.", "At Sc1, Sc2 and Mg, a coarser mesh of k-points may change the gradient by up to a quarter, or by 0.04 × 10²¹ V/m² where it is small.", "Where the asymmetry is near 1, Vzz's sign and axis say little.", "The remaining notes are on the crystal's structure and ground state.", "DFT often gives a metal weak moments that the real one lacks, so this one's may not be real."]}, "run_times": {"this_property": ["r²SCAN single point with electric field gradients, 2 runs (32 atoms, spin-polarised): 77 s (72 k-points) and 99 s (144 k-points) on 16 vCPUs (AMD EPYC).", "r²SCAN single point (32 atoms, 128 k-points, spin-polarised): 2.3 min on 16 vCPUs (AMD EPYC).", "Together these used 84 vCPU-minutes."]}}